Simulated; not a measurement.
{"formula": "La6Ge2SiTe3", "space_group": "C2/m", "property": "relaxed structure and formation energy", "method": {"name": "r²SCAN+rVV10", "program": "dft"}, "notes": ["A learned potential took the relaxation's first steps, and DFT finished it. No distortion of lower symmetry was looked for, except any that an order of spins or orbitals brings, so the crystal may be unstable against one.", "The values with spin–orbit coupling rest on a further run, with no atom moved. All the others leave it out.", "The hull is built from a list of measured and predicted phases of these elements, in the same method. Most of those were relaxed by a learned potential and then loosely by DFT, which in a few left the potential's cell as it was.", "A label such as La1 counts that element's sites, in the structure's order.", "Our list of phases has no other structure of this formula, so none was compared."], "caution": "Some of these results are doubtful; see the notes after them.", "values": {"formation_energy_eV_per_atom": -1.449, "energy_above_hull_meV_per_atom": 15, "cohesive_energy_eV_per_atom": 5.27, "band_gap_eV": 0.0, "states_at_fermi_level_per_eV_per_atom": 0.09, "unenhanced_sommerfeld_coefficient_mJ_per_K2_per_mol_of_atoms": 0.22, "density_g_per_cm3": 5.91, "volume_Å3_per_atom": 32.52, "magnetic_order": "none", "formation_energy_with_spin_orbit_eV_per_atom": -1.448, "band_gap_with_spin_orbit_eV": 0.0, "states_at_fermi_level_with_spin_orbit_per_eV_per_atom": 0.1, "dimensions_of_bonding": 3, "is_polar": false, "nearest_neighbours_Å": {"La–Ge": 3.08, "La–Si": 3.08, "La–Te": 3.31}, "neighbours": {"La1": "1 Si at 3.08 Å, 2 Ge at 3.08 Å and 3 Te at 3.31 Å", "La2": "3 Ge at 3.08 Å and 3 Te at 3.31 Å", "La3": "2 Si at 3.08 Å, 1 Ge at 3.08 Å and 3 Te at 3.31 Å", "Ge": "6 La at 3.08 Å [octahedron, angles 87 to 93°]", "Si": "6 La at 3.08 Å [octahedron, angles 87 to 93°]", "Te1 and Te2": "6 La at 3.31 Å [TeLa₆ octahedron, angles 85 to 95°]"}, "lowest_mixture_of_other_formulas": [{"formula": "La3GeTe2", "space_group": "Fddd", "share_of_atoms": 0.5, "formation_energy_eV_per_atom": -1.658, "structure_is_from": "Alexandria"}, {"formula": "La2GeTe", "space_group": "R-3m", "share_of_atoms": 0.333, "formation_energy_eV_per_atom": -1.494, "structure_is_from": "Alexandria"}, {"formula": "LaSi", "space_group": "Cmcm", "share_of_atoms": 0.167, "formation_energy_eV_per_atom": -0.824, "structure_is_from": "the Materials Project"}], "energy_above_that_mixture_meV_per_atom": 15}, "structure": {"cell": {"a": 19.771, "b": 4.481, "c": 9.097, "beta": 104.41}, "sites": [["La", "4i", 0.1606, 0, 0.0975], ["La", "4i", 0.1724, 0, 0.5688], ["La", "4i", 0.4944, 0, 0.765], ["Ge", "4i", 0.3334, 0, 0.6668], ["Si", "2a", 0, 0, 0], ["Te", "2c", 0, 0, 0.5], ["Te", "4i", 0.3332, 0, 0.1667]], "relaxed_in": "r²SCAN+rVV10", "before_relaxation": {"source": "a calculated one from the Alexandria database", "space_group": "C2/m", "cell": {"a": 19.8, "b": 4.486, "c": 9.109, "beta": 104.54}, "sites": [["La", "4i", 0.1605, 0, 0.096], ["La", "4i", 0.1719, 0, 0.5696], ["La", "4i", 0.4948, 0, 0.7653], ["Ge", "4i", 0.3334, 0, 0.6671], ["Si", "2a", 0, 0, 0], ["Te", "2c", 0, 0, 0.5], ["Te", "4i", 0.3331, 0, 0.1668]]}}, "notes_on_the_results": {"notes": ["The states at the Fermi level are averaged over about 0.1 eV. Its bands overlap so little that this average may be what gives it most of them, so they and the Sommerfeld coefficient are only rough.", "Through its 3 Te, each La shares edges with 3 La, and corners with 9 La (La–Te–La 85 to 180°). That count leaves out Ge and Si.", "The formation energy is relative to double hcp La, diamond Ge, diamond Si and trigonal Te.", "No lower state came from starting with parallel spins.", "It has no gap, as the valence and conduction bands overlap, by at least 0.15 eV.", "With spin–orbit coupling it has no gap, as the valence and conduction bands overlap by at least 0.12 eV. Without it there is none, as they overlap by at least 0.15 eV. The two overlaps come from different k-points, so a change in them needn't all be the coupling's.", "Its bands, in r²SCAN+rVV10, touch or overlap only slightly, and that functional can close a real gap."], "on_the_method": {"known_error": "On compounds with a large volume per atom in our tests, it missed measured formation enthalpies by 0.06 eV per atom and volumes by 1.7% on average. Its competing phases and elements may have used any of our builds. Put on one zero, their energies agreed within 0.13 meV per atom in nine of ten, but about one magnetic run in fifty ended in another state."}}, "run_times": {"relaxation_and_ground_state": ["The learned potential PET-MAD, first guess at the structure, which DFT may not use (12 atoms): 10 s on 4 vCPUs (AMD EPYC).", "r²SCAN+rVV10 single point (12 atoms, 24 k-points, spin-polarised): 21 s on 4 vCPUs (AMD EPYC).", "r²SCAN+rVV10 single point, 4 runs (12 atoms): from 8 s (96 k-points, light settings) to 18 s (270 k-points) on 16 vCPUs (AMD EPYC), summing to 51 s.", "r²SCAN+rVV10 relaxation (12 atoms, 108 k-points, 5 steps): 15 s on 16 vCPUs (AMD EPYC).", "r²SCAN+rVV10 single point with band energies, 3 runs (12 atoms, 135 k-points): from 14 s (bands at 15 k-points) to 23 s (bands at 196 k-points) on 16 vCPUs (AMD EPYC), summing to 55 s.", "r²SCAN+rVV10 single point with density of states (12 atoms, 80 k-points, 640-point k-mesh for the density of states): 27 s on 16 vCPUs (AMD EPYC).", "r²SCAN+rVV10+SOC single point with density of states (12 atoms, 80 k-points, 640-point k-mesh for the density of states): 2.1 min on 16 vCPUs (AMD EPYC).", "r²SCAN+rVV10+SOC single point with band energies (12 atoms, 80 k-points, bands at 13 k-points): 39 s on 16 vCPUs (AMD EPYC).", "Together these used 86 vCPU-minutes."]}}